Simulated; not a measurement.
{"formula": "CsNpBr4", "space_group": "Cmcm", "property": "relaxed structure and formation energy", "method": {"name": "r²SCAN+U (U = 1 eV on Np)", "program": "dft", "known_error": "On 18 oxides and halides of Np and Pu in our tests, each left out of the fit of its elements' energies, it missed measured formation enthalpies by 0.04 eV per atom on average, but, partly against estimated enthalpies, it put some halides 0.05 to 0.27 too low."}, "notes": ["The values with spin–orbit coupling rest on a further run, with no atom moved and the spins started along c. All the others leave it out.", "The hull is built from a list of measured and predicted phases of these elements, in the same method. Most of those were relaxed by a learned potential and then loosely by DFT, which in a few left the potential's cell as it was.", "The energies of the metals with a U, and of O₂, F₂ and Cl₂, each have a shift that is fitted to measured formation enthalpies.", "In our tests on halides, partly against estimated enthalpies, the method favoured trivalent Np too much, by up to 0.25 eV per atom, which bears on the energy above the hull.", "A label such as Br1 counts that element's sites, in the structure's order.", "The formation energy is relative to bcc Cs, Np's fitted energy and solid Br₂.", "Our list of phases has no other structure of this formula, so none was compared.", "The moments on neptunium are the spins alone, without the orbital moment, which opposes the spin and is usually as large or larger. The real moments on neptunium, and their order, may be quite different, or they may vanish.", "Neptunium has no stable isotope, so this crystal is radioactive.", "The formation energy isn't corrected for spin–orbit coupling.", "In our tests on NpO₂ and PuO₂, the gap in r²SCAN+U was 0.9 to 1.4 eV too narrow (against the measured gaps in McCleskey et al., J. Appl. Phys. 113, 013515, 2013).", "r²SCAN+U can choose the wrong magnetic order, or give one to a crystal that really has none."], "caution": "Some of these results are doubtful; see the notes after them.", "structure": {"cell": {"a": 5.9, "b": 21.546, "c": 8.342}, "sites": [["Cs", "4c", 0, 0.3345, 0.25], ["Np", "4c", 0, 0.0964, 0.25], ["Br", "4a", 0, 0, 0], ["Br", "4c", 0, 0.5906, 0.25], ["Br", "8f", 0, 0.1864, 0.0046]], "relaxed_in": "r²SCAN+U (U = 1 eV on Np)", "before_relaxation": {"source": "a calculated one from the Alexandria database", "space_group": "Cmcm", "cell": {"a": 5.842, "b": 22.266, "c": 8.41}, "sites": [["Cs", "4c", 0, 0.3258, 0.25], ["Np", "4c", 0, 0.0909, 0.25], ["Br", "4a", 0, 0, 0], ["Br", "4c", 0, 0.5872, 0.25], ["Br", "8f", 0, 0.1808, 0.0132]]}}, "values": {"formation_energy_eV_per_atom": -1.98, "energy_above_hull_meV_per_atom": 52, "band_gap_eV": 2.67, "gap_is_direct": false, "least_direct_gap_eV": 2.77, "density_g_per_cm3": 4.32, "volume_Å3_per_atom": 44.19, "magnetic_order": "antiferromagnetic", "kind_of_order_is_decided_in_this_method": true, "net_moment_μB_per_formula_unit": 0.0, "band_gap_with_spin_orbit_eV": 2.6, "dimensions_of_bonding": 3, "is_polar": false, "nearest_neighbours_Å": {"Np–Br": 2.82, "Cs–Br": 3.66}, "neighbours": {"Cs": "8 Br (4 at 3.66, 2 at 3.79 and 2 at 4.47 Å) [4 more Br at 5.08 Å]", "Np": "6 Br (2 at 2.82, 2 at 2.94 and 2 at 2.95 Å) [NpBr₆ octahedron]", "Br1": "2 Np at 2.94 Å (180° apart)", "Br2": "2 Np at 2.95 Å (175° apart) and 2 Cs at 4.47 Å", "Br3": "1 Np at 2.82 Å and 3 Cs (2 at 3.66 and 1 at 3.79 Å)"}, "lowest_mixture_of_other_formulas": [{"formula": "Cs2NpBr5", "space_group": "Pnma", "share_of_atoms": 0.667, "formation_energy_eV_per_atom": -2.06, "structure_is_by_analogy": true}, {"formula": "NpBr3", "space_group": "P6_3/m", "share_of_atoms": 0.333, "formation_energy_eV_per_atom": -1.975, "structure_is_by_analogy": true}], "energy_above_that_mixture_meV_per_atom": 52}, "notes_on_the_results": {"notes": ["DFT reaches this structure both by itself and after a learned potential has taken the relaxation's first steps. No distortion of lower symmetry was looked for, except any that an order of spins or orbitals brings, so the crystal may be unstable against one.", "Through its 6 Br, Np shares corners with 4 Np (Np–Br–Np 175 to 180°). That count leaves out Cs.", "Occupations of the f shells' natural orbitals, out of 1 for each spin, with U = 1 eV on Np: Np, majority 1.00 × 4, 0.05, 0.03, 0.01 and minority 0.04, 0.03 × 2, 0.01 × 3, 0.00. These 5f orbitals are found without spin–orbit coupling, which would mix them, so the real states are combinations of them.", "The electrons with a U may settle in several states, and this is the lowest that a search found in this cell.", "The band gap is indirect, from Γ to the zone-boundary point k = (0.5, 0.5, 0.5). The least direct gap lies at the zone-boundary point k = (0.5, 0.5, 0). Here k is in the reciprocal axes of the conventional cell."]}, "run_times": {"relaxation_and_ground_state": ["The learned potential PET-OMat, first guess at the structure, which DFT may not use (12 atoms): 9 s on 4 vCPUs (Intel Xeon).", "r²SCAN+U single point, 13 runs (spin-polarised): from 42 s (12 atoms, 15 k-points, light settings) to 2.1 min (24 atoms, 12 k-points, light settings) on 4 vCPUs (Intel Xeon), summing to 17 min.", "r²SCAN+U single point, 5 runs (spin-polarised, light settings): from 17 s (24 atoms, 18 k-points) to 68 s (48 atoms, 6 k-points) on 16 vCPUs, summing to 2.9 min.", "r²SCAN+U search for the lowest filling of the orbitals, 3 runs (12 atoms, 6 k-points, spin-polarised, light settings): 26 to 33 s each on 4 vCPUs (Intel Xeon), summing to 89 s.", "r²SCAN+U relaxation, 5 runs (12 atoms, spin-polarised): from 55 s (20 k-points, 12 steps) to 2.0 min (80 k-points, 2 steps) on 16 vCPUs, summing to 7.5 min.", "r²SCAN+U single point with band energies, 2 runs (12 atoms, 80 k-points, spin-polarised): 63 s (bands at 48 k-points) and 70 s (bands at 65 k-points) on 16 vCPUs (Intel Xeon).", "r²SCAN+U single point with band energies (12 atoms, 20 k-points, bands at 11 k-points, spin-polarised): 2.1 min on 4 vCPUs (Intel Xeon).", "r²SCAN+U+SOC single point with band energies (12 atoms, 20 k-points, bands at 11 k-points): 5.7 min on 16 vCPUs (Intel Xeon).", "Together these used 6.2 vCPU-hours."]}}